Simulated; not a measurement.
{"reaction": "ZrCl4(NCMe) → ZrCl4 + MeCN", "what": "Loss of NCMe from (acetonitrile)tetrachlorozirconium as a neutral molecule, in the gas", "ligands": {"NCMe": "acetonitrile"}, "about": "Each species is calculated as one uncharged molecule in vacuum, in its lowest form found, whatever its form in a real solid, liquid or vapour. Molecules are chosen to fill series, and some have never been made.", "series": ["Loss of NCMe from MCl4(NCMe) as a neutral molecule, in the gas", "Loss of L from ZrCl4L as a neutral molecule, in the gas", "Loss of NCMe from Zr(NCMe)Z4 as a neutral molecule, in the gas"], "method": {"program": "The DFT code, in Gaussian basis sets, with all electrons and scalar relativity (X2C).", "structures": "Shapes, conformers and spins were searched with the learned potential OrbMol-v2. The lowest few of each spin were then relaxed in PBE0-D3(BJ), which also gave the harmonic vibrations. That used x2c-TZVPPall on C and H, and the energies' basis on other atoms.", "energies": "Single points on those structures, each with a search for lower electronic states, in x2c-TZVPPall (quadruple zeta from K on) with added diffuse functions, and with no counterpoise correction. Open shells are unrestricted, and so is a singlet where that lowers it. Each species has the spin that is lowest in ωB97M-V, which is the main method. ωB97M(2) is a double hybrid.", "CCSD(T)": "On restricted Hartree–Fock orbitals, in x2c-TZVPPall, plus MP2's change on going to x2c-QZVPPall with added diffuse functions. Hf to Hg instead have cc-pwCVTZ-PP and cc-pwCVQZ-PP, with core potentials. The valence is correlated, with any shells just under it, and the rest is frozen. It isn't extrapolated to a complete basis.", "thermal_terms": "An ideal gas at 1 bar, of rigid rotors with PBE0-D3(BJ)'s unscaled harmonic vibrations. The entropy of modes under about 100 cm⁻¹ is damped by Grimme's formula. Only one conformer counts, so entropies and free energies of floppy molecules are rough. All the methods share these terms, and the spin–orbit shift.", "charges_and_bond_orders": "Intrinsic charges and spin populations come from the DFT code's own form of intrinsic atomic orbitals, and bond orders are Wiberg–Mayer indices in similar orbitals.", "spin_orbit_coupling": "Its shift is that of self-consistent two-component PBE0, in a triple-zeta basis with spin–orbit core potentials on heavy atoms. A light degenerate radical has its first-order lowering instead, and a free F, Cl or Br atom has its hydride's shift plus that lowering (an atom's from the DFT code's built-in PBE atom)."}, "check_against_measurements": "This reaction counts as unchecked, as the check had too few cases like it. On 25 measured binding enthalpies of neutral ligands (mostly CO on transition metals, and amines and ethers on group 13), ωB97M-V is off by a mean of 13 kJ/mol (12%), and misses the marks that were set beforehand.", "check_of_the_search": "Of 139 random reactions that were searched again, with 2.5 times the effort and other random starts, 0 of 263 species and 2 of 32 saddles came out over 4 kJ/mol lower. The largest fall in a barrier was 41 kJ/mol (13%). The reaction enthalpies moved by a mean of 0.1 kJ/mol (0.04%). That leaves out 1 whose repeat hadn't ended.", "products_less_reactants": {"enthalpy_at_298_K_kJ_per_mol": {"ωB97M-V": 67.4, "PBE0-D3(BJ)": 65.6, "r²SCAN-D4": 65.7, "ωB97M(2)": 68.1, "CCSD(T)": 66.3}, "agreement": "The 5 values agree on its sign. They span 3 kJ/mol, or 4% of ωB97M-V's.", "its_parts_kJ_per_mol": {"ωB97M-V electronic energy": 73.0, "spin–orbit shift": 0.0, "PBE0-D3(BJ) zero-point energy": -4.0, "heating to 298 K": -1.6}, "PBE0-D3(BJ)_entropy_at_298_K_J_per_mol_K": 133, "ωB97M-V_Gibbs_energy_at_1_bar_kJ_per_mol": {"298 K": 28, "500 K": -2, "700 K": -30}, "D3(BJ)_dispersion's_part_of_PBE0's_value_kJ_per_mol": 10.9}, "the_broken_bond_in_PBE0-D3(BJ)": {"ligand": "NCMe", "distances_Å": {"Zr–N": 2.394}, "bond_order": 0.3, "relaxed_force_constant_N_per_m": 73, "ligand's_intrinsic_charge_e": 0.17, "ligand's_Bader_charge_e": 0.05, "electronic_energy_to_part_the_unrelaxed_fragments_kJ_per_mol": 98, "their_relaxation_afterwards_kJ_per_mol": {"the rest": -27, "the ligand": 0}}, "ceilings_on_the_rate": {"method": "A rough ceiling, as no path was searched: the equilibrium constant, times the rate at which the two products would rejoin if every collision of hard spheres 5 Å across did so, and at most kT/h. A barrier to rejoining, a change of spin or the need to line up makes the real rate lower, perhaps by powers of ten. It's the forward rate alone, in the high-pressure limit, so a small molecule at a reactor's pressure can be far slower, and a surface far faster. The rates aren't checked against measurements, and an error of 10 kJ/mol changes one 8-fold at 300 °C. The methods share their entropies, whose error can be tenfold too, and isn't in the spread.", "200 °C": {"log10_of_the_rate_per_s": {"ωB97M-V": 9.5, "PBE0-D3(BJ)": 9.7, "r²SCAN-D4": 9.7, "ωB97M(2)": 9.5, "CCSD(T)": 9.7}, "spread_across_methods_in_powers_of_ten": 0.3, "in_ωB97M-V": {"set_by": "the products' parting", "ΔH_kJ_per_mol": 65, "log10_of_the_prefactor_of_exp(−ΔH/RT)_per_s": 16.7}}, "300 °C": {"log10_of_the_rate_per_s": {"ωB97M-V": 10.9, "PBE0-D3(BJ)": 11.0, "r²SCAN-D4": 11.0, "ωB97M(2)": 10.8, "CCSD(T)": 11.0}, "spread_across_methods_in_powers_of_ten": 0.2, "in_ωB97M-V": {"set_by": "the products' parting", "ΔH_kJ_per_mol": 63, "log10_of_the_prefactor_of_exp(−ΔH/RT)_per_s": 16.6}}, "400 °C": {"log10_of_the_rate_per_s": {"ωB97M-V": 11.8, "PBE0-D3(BJ)": 11.9, "r²SCAN-D4": 11.9, "ωB97M(2)": 11.7, "CCSD(T)": 11.9}, "spread_across_methods_in_powers_of_ten": 0.2, "in_ωB97M-V": {"set_by": "the products' parting", "ΔH_kJ_per_mol": 61, "log10_of_the_prefactor_of_exp(−ΔH/RT)_per_s": 16.5}}}, "species": [{"species": "ZrCl4(NCMe)", "name": "(acetonitrile)tetrachlorozirconium", "formula": "C2H3Cl4NZr", "spin": "singlet", "starts_relaxed": {"by the learned potential": 48, "by DFT, until clearly higher": 2}, "in_PBE0-D3(BJ)": {"bonds_to_the_centre": [{"ligand": "Cl", "count": 4, "distances_Å": {"Zr–Cl": 2.349}, "bond_order": 0.98, "relaxed_force_constant_N_per_m": 208, "ligand's_intrinsic_charge_e": -0.36}, {"ligand": "NCMe", "count": 1, "distances_Å": {"Zr–N": 2.394}, "bond_order": 0.3, "relaxed_force_constant_N_per_m": 73, "ligand's_intrinsic_charge_e": 0.17}], "angles_degrees": {"Cl–Zr–Cl": [98, 99, 118], "Cl–Zr–N": [81, 82, 180]}, "centre's_charge_e": {"intrinsic": 1.27, "Bader": 2.43}, "dipole_moment_D": 8.89, "highest_filled_level_eV": -8.61, "orbital_gap_eV": 6.38, "zero_point_energy_kJ_per_mol": 136.1, "entropy_at_298_K_J_per_mol_K": 473, "strongest_harmonic_infrared_bands_[cm⁻¹,km/mol]": [[195, 13], [389, 144], [403, 265], [1455, 27], [2432, 116]], "atoms_Å": "Zr 0.000 0.000 0.000; Cl 0.138 1.501 1.802; Cl -0.680 1.508 -1.655; Cl -1.843 -1.456 -0.076; Cl 2.007 -0.714 -0.991; C 1.455 -3.208 3.518; C 1.035 -2.279 2.499; N 0.701 -1.543 1.691; H 2.338 -3.749 3.178; H 0.653 -3.918 3.720; H 1.695 -2.664 4.432"}}, {"species": "ZrCl4", "name": "zirconium tetrachloride", "formula": "Cl4Zr", "spin": "singlet", "starts_relaxed": {"by the learned potential": 16, "by DFT, until clearly higher": 3}, "in_PBE0-D3(BJ)": {"bonds_to_the_centre": [{"ligand": "Cl", "count": 4, "distances_Å": {"Zr–Cl": 2.316}, "bond_order": 1.06, "relaxed_force_constant_N_per_m": 249, "ligand's_intrinsic_charge_e": -0.32}], "angles_degrees": {"Cl–Zr–Cl": [109, 110]}, "centre's_charge_e": {"intrinsic": 1.26, "Bader": 2.37}, "dipole_moment_D": 0.0, "highest_filled_level_eV": -9.71, "orbital_gap_eV": 7.02, "zero_point_energy_kJ_per_mol": 13.0, "entropy_at_298_K_J_per_mol_K": 363, "strongest_harmonic_infrared_bands_[cm⁻¹,km/mol]": [[105, 8], [427, 352]], "atoms_Å": "Zr 0.000 0.000 0.000; Cl 0.553 -2.246 0.125; Cl 0.096 0.698 -2.206; Cl 1.498 1.234 1.263; Cl -2.144 0.314 0.816"}}, {"species": "MeCN", "name": "acetonitrile", "formula": "C2H3N", "smiles": "CC#N", "spin": "singlet"}], "run_times": ["search over shapes, conformers and spins, with the learned potential OrbMol-v2, 3 runs (5 to 11 atoms): 12 to 40 s each on 4 vCPUs (AMD EPYC).", "PBE0-D3(BJ) relaxations and vibrations, in the DFT code (11 atoms): 340 s on 8 vCPUs (AMD EPYC).", "single points in four functionals, with PBE0's charges and bond orders, in the DFT code (11 atoms): 121 s on 8 vCPUs (AMD EPYC).", "PBE0-D3(BJ) relaxations and vibrations, in the DFT code, 2 runs (5 to 6 atoms): 22 to 208 s each on 4 vCPUs (AMD EPYC).", "single points in four functionals, with PBE0's charges and bond orders, in the DFT code, 2 runs (5 to 6 atoms): 14 to 40 s each on 4 vCPUs (AMD EPYC).", "PBE0 single points without and with spin–orbit coupling, in the DFT code, 3 runs (5 to 11 atoms): 4 to 30 s each on 4 vCPUs (AMD EPYC).", "CCSD(T) in a triple-zeta basis, and MP2 in a quadruple-zeta one, in the DFT code (11 atoms): 280 s on 16 vCPUs (AMD EPYC).", "CCSD(T) in a triple-zeta basis, and MP2 in a quadruple-zeta one, in the DFT code (5 atoms): 30 s on 8 vCPUs (AMD EPYC).", "CCSD(T) in a triple-zeta basis, and MP2 in a quadruple-zeta one, in the DFT code (6 atoms): 6 s on 4 vCPUs (AMD EPYC).", "PBE0-D3(BJ) single points of the two unrelaxed fragments, in the DFT code (5 atoms): 12 s on 4 vCPUs (AMD EPYC)."]}